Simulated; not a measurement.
{"formula": "LiNbO3", "space_group": "R3c", "property": "pair of antisites", "of": {"defect": "Li and Nb on each other's sites", "charge": 0}, "method": {"name": "r²SCAN supercell, relaxed in a fixed cell", "program": "dft", "known_error": "It wasn't checked against measurement; in seven tests a larger cell changed it by up to 0.34 eV, and may change it by more where the two atoms aren't neighbours or leave their sites."}, "notes": ["Two nearby atoms of unlike elements, from among Li and Nb, were exchanged in a supercell of 80 atoms that repeats every 10.3 Å, and all atoms were relaxed in the fixed cell.", "Only the neutral defect was calculated, though in a crystal with a gap a charged one may cost less.", "The remaining notes are on the crystal's structure and ground state.", "In a wide-gap oxide of Ti, V, Nb, Ta, Mo or W, the gap in r²SCAN is typically 0 to 15% below the measured edge of absorption, by our tests."], "structure": {"cell": {"a": 5.138, "c": 13.885}, "sites": [["Li", "6a", 0, 0, 0], ["Nb", "6a", 0, 0, 0.218], ["O", "18b", 0.0448, 0.3436, 0.281]], "relaxed_in": "r²SCAN", "starting_structure": "a measured one from the Crystallography Open Database"}, "values": {"energy_to_exchange_two_nearby_atoms_eV": 1.86}, "ground_state": {"method": "r²SCAN", "program": "dft", "energy_above_hull_meV_per_atom": 0, "magnetic_order": "none"}, "notes_on_the_results": {"notes": ["The cheapest pair is Li–Nb (3.03 Å), whose exchange takes 1.86 eV.", "The mean distance to the atoms that were nearest to each site goes from 2.14 to 1.99 Å with Nb on Li's site and from 1.88 to 1.90 Å with Li on Nb's site.", "The crystal's gap in r²SCAN is 4.00 eV, and the swap leaves no level deep in it, and no free electrons or holes. Its empty levels lie down to about 0.2 eV under the conduction band.", "A learned potential (PET-OMat) gave DFT its first guesses, and found no other low minimum by pushing the atoms around this pair, leaving aside any in which it goes back. Also relaxed: Li–Nb (3.05 Å), 0.13 eV higher; Li–Nb (3.37 Å), 0.64 eV higher."]}, "run_times": {"this_property": ["The learned potential PET-OMat, relaxations of a supercell with an antisite pair (80 atoms, 3 defect positions): 59 s on 16 vCPUs (AMD EPYC).", "r²SCAN relaxation in a fixed cell, 4 runs (80 atoms, 2×2×2 k-mesh): from 64 s (8 steps) to 8.1 min (14 steps) on 16 vCPUs, summing to 13 min.", "r²SCAN single point, 8 runs (80 atoms): from 13 s (25 k-points) to 2.2 min (2×2×2 k-mesh, spin-polarised) on 16 vCPUs (AMD EPYC), summing to 8.6 min.", "r²SCAN single point, 2 runs (10 atoms): 2 s (4×4×4 k-mesh) and 3 s (200 k-points) on 4 vCPUs (AMD EPYC).", "Together these used 6.1 vCPU-hours.", "Its runs, timed or not, include those on the perfect crystal."]}}